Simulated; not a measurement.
{"material": "amorphous SiO₂/largely crystalline HfO₂ with an oxide layer of 50% Be and 50% V, at 10.9×10¹⁴ cations/cm²", "family": "thinner and thicker dipole layers between amorphous silica and largely crystalline hafnia", "design": {"dopant": "V", "codopant": "Be", "share": 50, "cations": 12}, "added_cations_1e14_per_cm2": {"Be": 5.44, "V": 5.44}, "method": "Learned potentials made this structure. NEP89 quenched the two films, and PET-MAD relaxed them, and then, with every mass set to 25 u, melted the middle of the stack at 5000 K, held it at 3200 K for 4.5 ps, cooled it to 1400 K in 9 ps and then to 100 K, and relaxed it. r²SCAN at 500 eV (PAW, Γ point, dipole correction) then relaxed it for up to 12 steps, towards 0.12 eV/Å. Atoms tagged 0 stayed where the potentials put them, and those tagged 2 moved as one body. The undoped stacks' and crystalline oxides' values were calculated beforehand in the DFT code, with the same PAW files. A threshold shift is the vacuum step of a blank, which is the same stack with a layer of HfO₂, less this stack's. The blank's layer has as many cations as this one. What HSE06 adds to the blank is taken from a blank with eight. No cell was tested for whether bonds still join the silica to the hafnia.", "check_against_measurements": "At this dose the method failed its check. With La, Al and Y, mean shifts from the blank were 0.37 V off, where predicting no shift gives 0.29, though the three came out in the measured order. From the stack with no layer, which wasn't the check's zero, they were 0.20 V off. The measured values were interpolated or scaled from other doses, and the other elements and quantities are unchecked at this one. No measured shift was compared for Be. No measured shift was compared for V.", "limits": "There is no silicon channel, gate metal or fixed charge, and the layer was put at the interface by hand. The potentials have no explicit long-range electrostatics. PET-MAD's energies favour large dipoles more than r²SCAN's do, so it probably exaggerates differences between layers. The slab's free faces can set its gap. The melt's height is fixed by an assumed volume for each oxide, which the added thickness mostly repeats.", "note": "This is one small glass. Its step scatters from glass to glass by 0.6 to 1.2 V, depending on the layer, so only the mean of many is a prediction. A state's shares are as the DFT code divides it among the atoms, and another division would give other shares.", "zero_of_the_shifts": "The blank only adds HfO₂ to HfO₂, which should shift nothing, yet its vacuum step lies 0.41 ± 0.05 V from that of the stack with no layer, for an unknown cause. So the zero of these shifts is unsure by about that much, and those from the blank were mostly more negative than the measured ones. This layer's mean shift is negative from the blank and positive from the stack with no layer, so the calculation doesn't show which way it moves a threshold.", "threshold_shift_of_all_cells_V": {"mean": -0.042, "standard_error": 0.078, "cells": 124, "mean_from_the_stack_with_no_layer": 0.357}, "r2SCAN": {"vacuum_step_hafnia_less_silica_eV": -1.069, "slab_gap_eV": 1.759, "highest_filled_state_shares": {"O": 0.93, "Si": 0.0, "Hf": 0.02, "V": 0.02, "Be": 0.03}, "lowest_empty_state_shares": {"O": 0.24, "Si": 0.01, "Hf": 0.0, "V": 0.74, "Be": 0.01}, "threshold_shift_V": -0.618, "largest_force_left_eV_per_angstrom": 0.139, "dopants": {"Be": {"effective_coordination_number": 3.18, "oxygen_bond_angstrom": 1.568, "share_of_its_oxygens_on_Si": 0.19, "share_of_its_oxygens_on_Hf": 0.31}, "V": {"effective_coordination_number": 3.95, "oxygen_bond_angstrom": 1.728, "share_of_its_oxygens_on_Si": 0.17, "share_of_its_oxygens_on_Hf": 0.3}}, "Si_O_Si_bridges": 45, "oxygens_on_one_Si": 6, "O_O_bonds": 0}, "structure_from_the_learned_potentials": {"cell_angstrom": [10.5, 10.5, 30.0], "elements": "O O O O O Si O Si O O O O Si O Si O Si O Si O O O O Si O Si Si Si O Si O O O Si O Si Si O Si Si O O Si O O Si O Si O O O O O O O Si Si O O O O Si O O O O O O Si O O Si O Hf O O O O Hf Hf O O Hf O O Hf O O Hf O Hf O O O O O Hf O Hf O O O O O O O Hf O O O Hf Hf Hf O O Hf O Hf Hf O O O Hf Hf Hf O O O O O O Hf Hf Hf O O Hf O O O O O O Hf O V V O O V O O O O O O O O O O Be Be O O O O Be Be V Be O V O V O O Be", "tags": "000101110101011001100000000101101110000000101101110011000101111110111101122221211211221121212222121122221221211221121212221111222112111211111212111111111111111111111111111111111", "positions_angstrom": [[1.98, 3.914, 7.955], [7.871, 2.614, 8.073], [5.545, 5.747, 6.577], [1.781, 7.355, 10.577], [4.013, 0.08, 5.997], [0.858, 1.512, 12.07], [5.503, 5.187, 10.619], [1.109, 6.078, 11.279], [9.98, 6.447, 5.195], [7.647, 5.329, 12.338], [4.756, 4.007, 8.345], [7.045, 1.528, 12.347], [0.583, 4.335, 8.685], [6.489, 8.973, 10.537], [3.15, 8.185, 10.895], [0.914, 9.46, 8.935], [7.845, 2.907, 6.458], [9.776, 1.789, 12.401], [1.979, 0.049, 9.552], [8.814, 4.104, 5.937], [8.344, 1.584, 5.623], [6.611, 7.559, 8.254], [1.002, 4.284, 5.542], [5.262, 9.753, 6.613], [1.362, 9.98, 6.421], [8.335, 0.04, 6.145], [10.143, 5.045, 6.036], [8.483, 1.12, 11.738], [5.351, 8.254, 5.99], [6.042, 5.164, 12.166], [0.015, 0.842, 15.62], [2.798, 0.661, 8.249], [10.185, 6.331, 11.99], [7.243, 9.086, 11.993], [0.271, 4.653, 16.118], [9.176, 7.733, 5.834], [5.084, 4.227, 6.775], [10.095, 8.07, 7.131], [2.203, 3.553, 6.367], [0.196, 9.522, 7.486], [6.27, 3.27, 6.207], [4.989, 9.603, 8.2], [5.645, 2.263, 11.98], [9.394, 0.018, 7.4], [8.531, 1.564, 10.209], [5.858, 3.932, 9.648], [2.123, 1.965, 6.062], [3.53, 6.548, 13.336], [8.543, 10.03, 11.791], [7.966, 7.755, 12.495], [6.756, 10.362, 6.484], [8.835, 9.25, 5.216], [3.355, 7.94, 12.493], [4.357, 7.688, 9.915], [10.26, 2.956, 8.858], [2.582, 0.539, 6.649], [6.294, 7.138, 6.707], [2.966, 9.744, 10.547], [7.734, 7.048, 6.026], [5.074, 6.153, 12.98], [7.565, 4.062, 9.837], [8.76, 6.408, 12.773], [9.124, 6.215, 14.343], [2.269, 5.57, 12.425], [1.192, 1.084, 10.527], [10.331, 5.324, 7.638], [5.481, 2.514, 10.378], [0.864, 4.971, 10.136], [8.671, 2.895, 9.371], [5.818, 3.682, 12.719], [3.7, 4.014, 5.959], [5.626, 8.474, 9.243], [7.11, 10.266, 19.176], [1.835, 7.331, 23.277], [5.332, 0.648, 24.805], [0.084, 0.962, 22.978], [5.331, 3.455, 24.742], [10.414, 7.665, 19.309], [8.835, 2.081, 23.272], [5.39, 0.86, 19.564], [3.684, 7.104, 19.393], [1.832, 0.649, 24.8], [3.612, 3.51, 20.707], [3.531, 3.863, 13.801], [5.336, 8.708, 24.751], [5.336, 7.332, 23.281], [0.105, 5.157, 19.019], [5.407, 2.34, 21.189], [3.585, 9.997, 24.376], [1.834, 7.689, 21.106], [0.086, 9.999, 24.374], [7.076, 7.376, 19.086], [3.584, 0.963, 22.984], [8.835, 5.896, 24.802], [5.33, 5.895, 24.804], [7.088, 8.74, 22.799], [1.602, 1.342, 19.137], [0.084, 6.215, 22.982], [8.791, 0.995, 19.526], [4.791, 5.492, 17.203], [1.833, 5.895, 24.798], [3.584, 6.216, 22.982], [1.831, 3.456, 24.737], [7.084, 6.216, 22.989], [2.706, 1.353, 14.801], [3.578, 3.485, 22.787], [0.082, 4.744, 24.367], [5.419, 7.576, 21.12], [0.084, 8.736, 22.796], [7.027, 2.28, 19.229], [0.218, 3.887, 20.652], [3.58, 4.745, 24.368], [5.333, 2.081, 23.275], [10.355, 2.444, 19.387], [2.126, 4.9, 20.465], [7.086, 9.998, 24.38], [5.284, 4.726, 20.245], [1.833, 2.08, 23.268], [7.107, 8.82, 20.685], [1.838, 8.706, 24.746], [8.833, 3.457, 24.741], [0.079, 3.486, 22.784], [1.678, 6.549, 19.182], [5.398, 6.267, 18.98], [0.258, 9.15, 20.629], [9.041, 6.464, 17.185], [7.082, 3.49, 22.789], [7.084, 0.966, 22.991], [8.836, 8.708, 24.754], [3.71, 2.071, 19.313], [1.808, 2.427, 21.086], [7.082, 4.746, 24.373], [7.143, 3.663, 20.704], [3.653, 8.809, 20.632], [8.662, 7.476, 21.14], [8.839, 0.649, 24.802], [8.881, 6.332, 19.392], [5.297, 10.108, 21.058], [3.868, 7.988, 16.763], [8.003, 0.395, 15.119], [3.783, 3.054, 16.151], [3.593, 8.739, 22.795], [8.845, 4.841, 20.859], [8.836, 7.335, 23.282], [1.948, 9.354, 15.548], [3.046, 9.309, 17.343], [1.367, 0.22, 14.826], [2.054, 10.225, 20.544], [1.753, 3.037, 17.773], [6.385, 0.173, 14.662], [1.923, 8.581, 18.284], [8.571, 1.797, 17.349], [8.12, 4.169, 16.121], [1.553, 2.896, 12.384], [5.668, 1.849, 14.762], [5.984, 3.054, 17.083], [5.606, 9.961, 15.851], [4.208, 9.796, 18.777], [6.271, 9.6, 13.188], [2.214, 5.79, 17.403], [2.745, 2.225, 16.926], [1.349, 4.459, 17.292], [2.522, 0.696, 17.36], [0.015, 0.001, 19.021], [4.342, 1.584, 12.652], [3.195, 6.413, 14.856], [4.762, 4.025, 16.772], [2.345, 4.022, 12.858], [7.533, 3.274, 17.528], [3.429, 6.388, 16.43], [8.633, 2.249, 21.183], [4.036, 2.353, 14.345], [7.498, 4.682, 18.699], [9.326, 5.445, 15.918], [1.171, 0.212, 13.068], [8.908, 10.03, 20.944], [9.035, 1.026, 16.055]]}, "structure_after_r2SCAN": {"cell_angstrom": [10.5, 10.5, 30.0], "elements": "O O O O O Si O Si O O O O Si O Si O Si O Si O O O O Si O Si Si Si O Si O O O Si O Si Si O Si Si O O Si O O Si O Si O O O O O O O Si Si O O O O Si O O O O O O Si O O Si O Hf O O O O Hf Hf O O Hf O O Hf O O Hf O Hf O O O O O Hf O Hf O O O O O O O Hf O O O Hf Hf Hf O O Hf O Hf Hf O O O Hf Hf Hf O O O O O O Hf Hf Hf O O Hf O O O O O O Hf O V V O O V O O O O O O O O O O Be Be O O O O Be Be V Be O V O V O O Be", "tags": "000101110101011001100000000101101110000000101101110011000101111110111101122221211211221121212222121122221221211221121212221111222112111211111212111111111111111111111111111111111", "positions_angstrom": [[1.98, 3.914, 7.955], [7.871, 2.614, 8.073], [5.545, 5.747, 6.577], [1.804, 7.363, 10.558], [4.013, 0.08, 5.997], [0.883, 1.467, 12.084], [5.562, 5.118, 10.626], [1.143, 6.076, 11.24], [9.98, 6.447, 5.195], [7.74, 5.144, 12.415], [4.756, 4.007, 8.345], [7.038, 1.36, 12.183], [0.583, 4.335, 8.685], [6.442, 9.058, 10.493], [3.195, 8.158, 10.852], [0.914, 9.46, 8.935], [7.845, 2.907, 6.458], [9.788, 1.625, 12.429], [1.997, 0.03, 9.55], [8.814, 4.104, 5.937], [8.344, 1.584, 5.623], [6.611, 7.559, 8.254], [1.002, 4.284, 5.542], [5.262, 9.753, 6.613], [1.362, 9.98, 6.421], [8.335, 0.04, 6.145], [10.143, 5.045, 6.036], [8.522, 0.978, 11.684], [5.351, 8.254, 5.99], [6.135, 5.035, 12.162], [0.055, 0.28, 15.564], [2.798, 0.661, 8.249], [10.2, 6.314, 11.902], [7.221, 9.003, 11.929], [0.604, 4.767, 15.759], [9.176, 7.733, 5.834], [5.084, 4.227, 6.775], [10.095, 8.07, 7.131], [2.203, 3.553, 6.367], [0.196, 9.522, 7.486], [6.27, 3.27, 6.207], [4.989, 9.603, 8.2], [5.649, 2.135, 11.902], [9.394, 0.018, 7.4], [8.648, 1.441, 10.161], [5.866, 3.862, 9.641], [2.123, 1.965, 6.062], [3.629, 6.477, 13.251], [8.573, 9.888, 11.794], [7.853, 7.564, 12.19], [6.756, 10.362, 6.484], [8.835, 9.25, 5.216], [3.481, 7.878, 12.426], [4.374, 7.639, 9.857], [10.26, 2.956, 8.858], [2.582, 0.539, 6.649], [6.294, 7.138, 6.707], [3.007, 9.719, 10.519], [7.734, 7.048, 6.026], [5.173, 6.042, 12.961], [7.578, 3.937, 9.91], [8.77, 6.359, 12.675], [9.177, 6.378, 14.24], [2.31, 5.55, 12.361], [1.222, 1.056, 10.54], [10.331, 5.324, 7.638], [5.447, 2.436, 10.314], [0.915, 4.951, 10.122], [8.691, 2.816, 9.376], [5.875, 3.537, 12.664], [3.7, 4.014, 5.959], [5.624, 8.474, 9.22], [7.346, 10.217, 18.94], [2.08, 7.287, 23.03], [5.577, 0.604, 24.558], [0.329, 0.917, 22.732], [5.576, 3.411, 24.496], [10.671, 7.62, 19.064], [9.08, 2.037, 23.025], [5.628, 0.815, 19.322], [3.92, 7.032, 19.199], [2.077, 0.604, 24.553], [3.858, 3.441, 20.457], [3.573, 3.83, 13.66], [5.581, 8.664, 24.504], [5.58, 7.288, 23.035], [0.336, 5.11, 18.829], [5.644, 2.28, 20.932], [3.83, 9.952, 24.13], [2.071, 7.639, 20.866], [0.331, 9.954, 24.128], [7.317, 7.309, 18.865], [3.829, 0.918, 22.738], [9.08, 5.851, 24.555], [5.575, 5.85, 24.558], [7.333, 8.696, 22.553], [1.844, 1.277, 18.843], [0.329, 6.17, 22.736], [9.043, 0.936, 19.297], [5.061, 5.336, 17.01], [2.078, 5.85, 24.551], [3.829, 6.171, 22.735], [2.076, 3.411, 24.491], [7.329, 6.172, 22.743], [2.497, 1.615, 14.792], [3.823, 3.44, 22.541], [0.327, 4.7, 24.12], [5.669, 7.525, 20.88], [0.329, 8.691, 22.55], [7.255, 2.236, 18.962], [0.457, 3.818, 20.422], [3.825, 4.701, 24.122], [5.578, 2.036, 23.029], [10.61, 2.389, 19.148], [2.376, 4.826, 20.225], [7.331, 9.954, 24.134], [5.535, 4.672, 20.001], [2.078, 2.036, 23.022], [7.346, 8.77, 20.442], [2.082, 8.662, 24.499], [9.078, 3.412, 24.494], [0.324, 3.442, 22.537], [1.917, 6.476, 18.965], [5.627, 6.221, 18.751], [0.495, 9.092, 20.387], [9.314, 6.432, 17.003], [7.327, 3.445, 22.543], [7.329, 0.921, 22.744], [9.081, 8.663, 24.507], [3.942, 2.024, 19.028], [2.065, 2.362, 20.831], [7.327, 4.701, 24.127], [7.391, 3.615, 20.457], [3.89, 8.757, 20.4], [8.927, 7.444, 20.902], [9.084, 0.605, 24.555], [9.134, 6.28, 19.182], [5.534, 10.061, 20.812], [4.227, 7.766, 16.627], [7.914, 0.145, 15.184], [4.07, 2.933, 15.983], [3.838, 8.694, 22.548], [9.076, 4.793, 20.649], [9.08, 7.29, 23.035], [2.412, 9.249, 15.255], [3.443, 9.172, 17.072], [1.54, 0.078, 14.816], [2.304, 10.156, 20.263], [1.891, 2.925, 17.372], [6.303, 0.001, 14.663], [2.237, 8.498, 17.96], [8.85, 1.672, 17.15], [8.54, 4.103, 15.949], [1.488, 2.898, 12.377], [5.68, 1.625, 14.524], [6.359, 2.978, 16.683], [5.329, 9.904, 15.81], [4.467, 9.726, 18.538], [6.276, 9.443, 13.174], [2.495, 5.661, 17.238], [2.836, 2.075, 16.501], [1.628, 4.388, 16.944], [2.689, 0.562, 17.061], [0.257, -0.062, 18.786], [4.287, 1.531, 12.553], [3.287, 6.315, 14.76], [5.084, 3.888, 16.575], [2.322, 4.014, 12.801], [7.851, 3.184, 17.291], [3.686, 6.237, 16.284], [8.876, 2.205, 20.93], [4.002, 2.316, 14.223], [7.789, 4.591, 18.45], [9.6, 5.478, 15.7], [1.34, 0.196, 13.066], [9.146, 9.978, 20.706], [9.107, 0.698, 15.953]]}, "run_times": ["melt and quench of 2 cells with the learned potential PET-MAD, 64 runs (177 atoms): 2,160 to 5,797 s each on 4 vCPUs (AMD EPYC, Intel Xeon).", "r²SCAN relaxation, 128 runs (177 atoms): 133 to 955 s each on 16 vCPUs (AMD EPYC, Intel Xeon).", "HSE06 single point, 4 runs (177 atoms): 702 to 1,275 s each on 16 vCPUs (AMD EPYC, Intel Xeon)."]}